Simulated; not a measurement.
{"formula": "CH3EuO7S", "space_group": "P4_1", "property": "effective masses", "method": {"name": "r²SCAN+rVV10 without spin–orbit coupling or phonons, as the bare bands' conductivity masses, averaged over each edge's carriers at 300 K", "program": "The DFT code and BoltzTraP2 26.3.1"}, "notes": ["A carrier's mass is the harmonic mean over directions.", "The distance to the next band is the least at one k-point, among the states within 0.1 eV of the edge.", "A density-of-states mass is that of one band with both spins which would hold as many carriers.", "Spin–orbit coupling on its heavy atoms can change the masses markedly.", "The moments are held in their order, which a real crystal may have lost at 300 K. Another order, even of nearly the same energy, can halve or double a heavy mass.", "Values are capped at 50 mₑ. A heavier mass is only rough, and the interpolation's noise can make it far too light.", "The remaining notes are on the crystal's structure and ground state.", "r²SCAN puts Eu's filled 4f levels too high, which narrows the gap of a compound of divalent Eu or closes it, and its volume can be 5% too small. It also binds trivalent Eu too weakly, by about 0.6 eV for each Eu atom beyond its usual error, in our test against measurement.", "Beside the open 4f shell of trivalent Ce, Eu or Yb, the gap in r²SCAN+rVV10 usually opens at the 4f levels, and was 4 to 8 times too narrow in our tests on five oxides.", "r²SCAN+rVV10 can choose the wrong magnetic order, or give one to a crystal that really has none."], "caution": "Some of these results are doubtful; see the notes after them.", "values": {"electron_mass_mₑ": "over 50", "electron_masses_by_direction_mₑ": {"in the ab plane": "over 50", "along c": "over 50"}, "electron_density_of_states_mass_mₑ": 18, "effective_density_of_conduction_states_at_300_K_per_cm3": 1.9e+21, "conduction_bottom_at": "M", "distance_to_the_next_conduction_band_of_its_spin_eV": 0.0, "distance_to_the_conduction_bottom_of_the_other_spin_eV": 3.92, "hole_mass_mₑ": 34, "hole_masses_by_direction_mₑ": {"in the ab plane": 42, "along c": 24}, "hole_density_of_states_mass_mₑ": 16, "effective_density_of_valence_states_at_300_K_per_cm3": 1.6e+21, "valence_top_at": "X", "distance_to_the_next_valence_band_of_its_spin_eV": 0.0, "distance_to_the_valence_top_of_the_other_spin_eV": 0.15}, "structure": {"cell": {"a": 6.905, "c": 11.47}, "sites": [["Eu", "4a", 0.1213, 0.3785, 0], ["H", "4a", 0.0458, 0.8724, 0.043], ["H", "4a", 0.1789, 0.6074, 0.2224], ["H", "4a", 0.3879, 0.5524, 0.1798], ["C", "4a", 0.1301, 0.8757, 0.9621], ["S", "4a", 0.2251, 0.386, 0.6885], ["O", "4a", 0.037, 0.8223, 0.668], ["O", "4a", 0.0962, 0.385, 0.7905], ["O", "4a", 0.1102, 0.4225, 0.5829], ["O", "4a", 0.1741, 0.7182, 0.9135], ["O", "4a", 0.1986, 0.6798, 0.4229], ["O", "4a", 0.257, 0.5833, 0.1533], ["O", "4a", 0.3748, 0.5403, 0.7019]], "relaxed_in": "r²SCAN+rVV10", "starting_structure": "a measured one from the Crystallography Open Database"}, "ground_state": {"method": "r²SCAN+rVV10", "program": "dft", "energy_above_hull_meV_per_atom": 43, "magnetic_order": "ferromagnetic"}, "notes_on_the_results": {"notes": ["The conduction band comes within 0.02 eV of its bottom at X too.", "Electrons, whose edge lies at M: 60 mₑ in the ab plane and 72 along c, with a harmonic mean of 63. Their band comes within 0.02 eV of that edge at X, where the gap counts as direct. Their density-of-states mass, that of one band with both spins which would hold as many carriers as all their valleys do, is 17.7 mₑ. At the edge's own wavevector, the next band of its spin lies 0.03 eV higher. Among the states within 0.1 eV of the edge, that vertical distance falls to zero. The other spin's edge lies about 3.92 eV higher.", "The gap of these bands, 0.44 eV, is well under HSE06's, 2.83, so their edges may be other states than the real ones, or have other shapes.", "The remaining notes are on the crystal's structure and ground state.", "Its Eu has a moment of about 6 μB, which marks it as trivalent, or nearly so. The real trivalent ion has no moment in its ground state, since its orbital moment, which is left out here, cancels its spin. r²SCAN+rVV10 also puts its one empty majority-spin 4f level at or just above the Fermi level, which closes any real gap or makes it far too narrow."], "on_the_method": {"known_error": "We have no test on magnets or on bands as narrow as its electrons' and holes', whose masses depend strongly on the functional, and whose real carriers often hop as small polarons."}}, "run_times": {"this_property": ["r²SCAN+rVV10 single point with band energies, 8 runs (52 atoms, 96 k-points, spin-polarised): from 58 s (bands at 1 k-point) to 4.7 min (bands at 160 k-points) on 16 vCPUs (AMD EPYC), summing to 22 min.", "BoltzTraP2, band interpolation and Boltzmann transport (52 atoms, 28 bands, 130 irreducible k-points): 8 s on 4 vCPUs (AMD EPYC).", "Together these used 5.9 vCPU-hours."]}}